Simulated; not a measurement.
{"step": "H in the O vacancy + H on a nearby anion → the vacancy + H₂, in a cell of charge +2", "site": "a vacancy of O", "place": "0.1 Å into the amorphous Al₂O₃ from interface 1, amorphous InGaZn₄O₇ under amorphous Al₂O₃", "stack": "amorphous Al₂O₃ on amorphous InGaZn₄O₇", "series": ["the reactions of one O vacancy (at O255, a vacancy of O) in a stack of amorphous Al₂O₃ on amorphous InGaZn₄O₇, by the reagent", "the step H in the O vacancy + H on a nearby anion → the vacancy + H₂, in a cell of charge +2, at the O vacancy of amorphous Al₂O₃ in a stack of amorphous Al₂O₃ on amorphous InGaZn₄O₇, by its depth at interface 1, amorphous InGaZn₄O₇ under amorphous Al₂O₃"], "model": "The clean cell has 273 atoms and is 11.0 × 11.0 Å in the plane. It repeats 14 Å of amorphous InGaZn₄O₇ and 11 Å of amorphous Al₂O₃, with no vacuum. The periodic stack has 14 Å of amorphous InGaZn₄O₇ and 11 Å of amorphous Al₂O₃, with two abrupt interfaces and no hydrogen. Both glasses were melted and quenched together, with walls to keep their cations from mixing, on the learned potential NEP89, and then annealed on the learned potential PET-MAD, while a restraint kept the layers from polarising along the normal. This one was chosen from 10 that r²SCAN relaxed, by their energies, gaps, built-in fields and odd coordinations. r²SCAN aged it by keeping whichever of 490 local disturbances lowered it, and relaxed its atoms and its period at a fixed area. The disorder of so small a cell leaves a built-in field of about 0.6 V/nm in the amorphous Al₂O₃, in r²SCAN. It is one model of many possible local structures.", "method": "Plane-wave PAW DFT in our DFT code, with waves that fade out about a cutoff of 510 eV and end at 561, the one k-point (¼, ¼, ¼) and 0.01 eV of Gaussian smearing. A model of springs sketched routes for this step, with its possible partners and the sides from which they meet. A learned potential followed those, and proposed 4 routes. The meta-GGA r²SCAN took a single point at each one's top, and relaxed the ends of the lowest 2, with all atoms free in a fixed lattice. It ran a climbing-image nudged elastic band of five inner images on 2 of them, and the one with about the lowest top is given, with a preference for the named bonds and for low ends. The screened hybrid HSE06 then relaxed that route's ends and band again. The values in the double range-separated hybrid HISS are single points on HSE06's structures. A charge's periodic images are removed by this study's own solution of Komsa and Pasquarello's model for layered dielectrics. A band edge is the bulk's in the same functional, lined up by the potential in its layer. Every functional's start, top and end were solved with a search for lower electronic states. This is one step at one site of one model, and another mechanism can be lower. The energies have no vibrations, tunnelling or temperature.", "known_errors": "Against 10 measured activation energies of H₂'s reaction with dangling bonds and of the H's loss, with zero-point terms, HSE06 was 0.35 eV off on average (16% of their size). That missed our marks, but beat predicting no change between like cases. The others' mean misses were: HISS 0.36 eV (17%), r²SCAN 0.39 eV (18%). At the Si and Ge of a channel, its barriers counted from H₂ in the gas were on average 0.33 eV too low (21%), and its energies to free an H atom 0.48 eV too high (18%). Some of the measured barriers count from H₂ dissolved in the oxide, which could move that first error by 0.1 eV (6%) either way. Those are all in Si, SiGe, SiC or SiO₂, and no other material's, passivant's or step's energy was checked. In 162 cases drawn at random, a wider search from another seed found a top over 0.1 eV lower in r²SCAN for 11, by up to 1.05 eV (65% of its barrier). In 124 cases, VASP's r²SCAN barrier on the same structures differed by 0.01 eV on average (0.9%).", "notes": ["In HSE06 O101 has left its own site at the end, and lies 0.3 Å from the vacancy's. So the vacancy has moved, and the energies that use the end include that move.", "In HSE06 and r²SCAN the program warned that an end may lie above its minimum, which would make the barrier from it too low.", "In HSE06 the path from the end has to climb at least 0.58 eV out of a well past the top, which is more than its barrier. So no rate is given that way.", "In HSE06 the path passes a well of at least 0.58 eV, so it is more than one step, and only one of its tops was climbed.", "In HSE06 the path dips at least 0.36 eV under its start on that side of the top, so the barrier from that dip is higher.", "In r²SCAN the path from the end has to climb at least 0.59 eV out of a well past the top, which is more than its barrier. So no rate is given that way.", "In r²SCAN the path passes a well of at least 0.59 eV, so it is more than one step, and only one of its tops was climbed.", "In r²SCAN the path dips at least 0.40 eV under its start on that side of the top, so the barrier from that dip is higher.", "The two paths differ in whether O87–Al192 changes, so some of the functionals' spread may come from that."], "conventions": "The reaction energy is the end's less the start's. Each is this route's own local minimum, with the reactants or the products side by side, and their lowest form can lie well under it. Atoms keep their numbers in the clean stack, but for added ones and the site's own H, which follow those, and z runs across the layers. Each near atom is given in one periodic image, so a bond may cross the cell's edge. An IAO charge is an atom's charge in our DFT code's intrinsic atomic orbitals. This thin cell's gap is wider than the bulk's, so it can hold a carrier on atoms that it would leave in a thick layer.", "bonds_in_HSE06": {"broken": ["Zn34–H274", "O101–Al192", "O228–H275"], "formed": ["Zn24–O101", "Zn34–O101", "O87–Al192", "H274–H275"]}, "barrier_eV": {"HSE06": 0.46, "HISS": 0.44, "r²SCAN": 0.38}, "reverse_barrier_eV": {"HSE06": 0.19, "HISS": 0.28, "r²SCAN": 0.18}, "reaction_energy_eV": {"HSE06": 0.26, "HISS": 0.16, "r²SCAN": 0.2}, "agreement_of_the_functionals": {"spread_of_the_barrier": "0.08 eV, or 17% of HSE06's barrier", "all_give_the_reaction_energy_one_sign": true}, "paths": {"HSE06": {"distance_along_it_angstrom": [0.0, 1.43, 3.1, 4.7, 6.18, 7.42, 8.02], "uncorrected_energy_eV": [0.0, 0.22, 0.19, -0.36, 0.33, 0.47, 0.29], "lengths_angstrom": {"Zn24–O101": [3.56, 3.1, 2.18, 2.14, 2.17, 2.24, 2.23], "Zn24–H274": [2.5, 3.05, 3.58, 4.06, 4.53, 5.11, 5.21], "Zn34–O101": [3.97, 3.6, 2.67, 2.07, 2.08, 2.05, 2.03], "Zn34–H274": [1.71, 1.6, 1.56, 1.6, 2.2, 3.04, 3.1], "O87–Al192": [2.35, 1.84, 1.81, 1.82, 1.82, 1.81, 1.81], "O101–Al192": [1.88, 2.72, 3.56, 3.95, 4.06, 4.13, 4.13], "Al144–H274": [2.11, 2.59, 3.16, 2.99, 3.33, 3.54, 3.7], "Al146–H274": [1.98, 2.04, 2.55, 3.17, 3.01, 3.18, 3.24], "O228–H275": [0.98, 0.98, 0.97, 0.97, 0.97, 1.23, 1.69], "H274–H275": [2.4, 2.2, 2.24, 2.36, 1.68, 0.97, 0.76]}}, "r²SCAN": {"distance_along_it_angstrom": [0.0, 1.45, 3.1, 4.68, 6.23, 7.38, 8.02], "uncorrected_energy_eV": [0.0, 0.19, 0.15, -0.4, 0.32, 0.38, 0.21], "lengths_angstrom": {"Zn24–O101": [3.56, 3.1, 2.17, 2.12, 2.17, 2.23, 2.22], "Zn24–H274": [2.51, 3.04, 3.54, 4.05, 4.7, 5.11, 5.2], "Zn34–O101": [3.96, 3.59, 2.68, 2.08, 2.07, 2.05, 2.03], "Zn34–H274": [1.69, 1.59, 1.55, 1.59, 2.41, 3.03, 3.08], "O101–Al192": [1.9, 2.71, 3.54, 3.94, 4.09, 4.13, 4.13], "Al144–H274": [2.13, 2.6, 3.15, 3.01, 3.43, 3.55, 3.69], "Al146–H274": [1.98, 2.04, 2.54, 3.15, 3.09, 3.19, 3.24], "O228–H275": [0.98, 0.98, 0.97, 0.97, 0.97, 1.22, 1.68], "H274–H275": [2.42, 2.21, 2.24, 2.32, 1.69, 0.98, 0.76]}}}, "hydrogen's_vibrations_in_r²SCAN": {"moving_atoms_with_all_others_held": ["H274", "H275"], "harmonic_modes_per_cm": {"start": [707, 852, 951, 1016, 1492, 3272], "top": ["157i", 680, 905, 1280, 1452, 1762], "end": [463, 676, 760, 851, 931, 3899]}, "zero_point_energy_to_add_eV": {"barrier": {"H": -0.137, "D": -0.097}, "reverse_barrier": {"H": -0.093, "D": -0.066}, "reaction_energy": {"H": -0.044, "D": -0.031}}}, "electrons_in_HSE06": {"gap of amorphous InGaZn₄O₇, eV": 2.47, "start": {"iao_charges": {"H274": -0.4, "H275": 0.39, "Al146": 1.2, "Al144": 1.19, "Zn34": 1.5, "Zn24": 1.55, "O228": -0.74}}, "top": {"iao_charges": {"H274": -0.39, "H275": 0.26, "Al146": 1.26, "Al144": 1.24, "Zn34": 1.53, "Zn24": 1.55, "O228": -0.82}, "localised orbitals over the valence edge of amorphous InGaZn₄O₇": [{"eV": -0.11, "spin": "both", "filling": 1.0, "largest_shares": {"H274": 0.27, "O228": 0.15, "O123": 0.11, "H275": 0.07}}]}, "end": {"iao_charges": {"H274": -0.17, "H275": 0.13, "Al146": 1.27, "Al144": 1.24, "Zn34": 1.53, "Zn24": 1.56, "O228": -0.9}}}, "ends_in_HSE06": {"start": [{"atom": "H274", "bonds_angstrom": {"Zn34": 1.713}}, {"atom": "H275", "bonds_angstrom": {"O228": 0.979}}, {"atom": "Al146", "bonds_angstrom": {"O269": 1.782, "O245": 1.821, "O78": 1.873, "O101": 1.877}, "bond_angles_degrees": [83.8, 100.4, 100.9, 103.5, 107.4, 152.6]}, {"atom": "Al144", "bonds_angstrom": {"O216": 1.751, "O273": 1.798, "O228": 1.899, "O222": 1.915, "O101": 1.935}}, {"atom": "Zn34", "bonds_angstrom": {"H274": 1.713, "O203": 1.944, "O215": 2.082, "O143": 2.172}, "bond_angles_degrees": [94.1, 96.5, 98.5, 113.8, 115.7, 131.6]}, {"atom": "Zn24", "bonds_angstrom": {"O203": 1.912, "O247": 1.951, "O104": 2.111, "O273": 2.138, "O237": 2.157}}, {"atom": "O228", "bonds_angstrom": {"H275": 0.979, "Al144": 1.899, "Al149": 1.91, "Al168": 2.061}, "bond_angles_degrees": [85.7, 99.6, 108.1, 118.4, 119.7, 120.3]}], "end": [{"atom": "H274", "bonds_angstrom": {"H275": 0.763}}, {"atom": "H275", "bonds_angstrom": {"H274": 0.763}}, {"atom": "Al146", "bonds_angstrom": {"O245": 1.768, "O101": 1.774, "O269": 1.784, "O78": 1.832}, "bond_angles_degrees": [98.6, 104.7, 108.4, 109.6, 116.5, 118.8]}, {"atom": "Al144", "bonds_angstrom": {"O216": 1.79, "O222": 1.817, "O228": 1.829, "O273": 1.866, "O101": 1.911}}, {"atom": "Zn34", "bonds_angstrom": {"O203": 1.956, "O101": 2.032, "O215": 2.084, "O143": 2.136}, "bond_angles_degrees": [90.7, 94.2, 102.6, 115.4, 117.7, 130.4]}, {"atom": "Zn24", "bonds_angstrom": {"O203": 1.943, "O247": 2.014, "O104": 2.118, "O237": 2.182, "O273": 2.182, "O101": 2.227}}, {"atom": "O228", "bonds_angstrom": {"Al149": 1.794, "Al144": 1.829, "Al168": 1.874}, "bond_angles_degrees": [93.9, 99.3, 125.9]}]}, "near_atoms_in_HSE06_angstrom": {"start": {"H275": [-0.63, 0.27, 0.28], "H274": [-1.71, -1.6, -0.77], "O228": [-0.46, -0.35, 1.02], "Al168": [1.3, -1.42, 1.09], "O70": [1.94, 0.27, 1.2], "O245": [-1.56, 1.28, -0.91], "O101": [-3.01, -0.41, 0.87], "Zn61": [0.09, 1.74, -1.99], "O215": [1.42, -2.15, -0.61], "Al144": [-1.7, -1.75, 1.34], "Zn52": [1.78, -0.89, -2.19], "Al149": [-1.16, 0.44, 2.62], "Al146": [-2.85, 0.0, -0.96], "Zn34": [-0.5, -2.76, -1.11], "O239": [1.7, 2.21, -0.86], "Al166": [2.88, 1.13, 0.01], "O257": [-1.56, 2.17, 1.68], "O222": [-0.06, -2.74, 1.36], "O123": [0.27, -0.01, -2.98], "Al163": [-1.82, 2.78, 0.04], "O118": [3.31, -0.03, -1.29], "O232": [0.38, 0.38, 3.49], "O216": [-1.63, -1.29, 3.03], "O269": [-4.42, 0.81, -0.72], "O78": [-2.97, -0.44, -2.78], "O273": [-3.03, -2.95, 1.31], "O143": [-0.91, -2.92, -3.24], "O203": [-1.5, -4.37, -0.66], "Zn24": [-3.24, -3.58, -0.72], "O87": [4.31, 1.65, 0.94], "O248": [0.95, -4.58, -1.8], "Al192": [-4.56, 0.65, 1.02], "O104": [-4.75, -2.12, -0.51], "Al186": [-4.69, -2.13, 1.23], "O237": [-3.99, -3.57, -2.75], "O247": [-4.65, -4.91, -0.48], "Ga9": [5.46, -4.36, -1.93]}, "top, those over 0.1 Å from the start": {"H275": [0.0, 0.0, 0.0], "H274": [0.5, 0.12, -0.83], "O228": [-0.38, -0.42, 1.09], "O70": [2.04, 0.25, 1.26], "O245": [-1.64, 1.44, -1.13], "O101": [-2.0, -1.51, -0.53], "Zn61": [0.14, 1.64, -2.0], "Al144": [-1.54, -1.9, 1.25], "Zn52": [1.62, -0.86, -2.1], "Al146": [-2.66, -0.01, -1.22], "O239": [1.76, 2.3, -0.86], "O257": [-1.63, 2.07, 1.62], "O222": [-0.01, -2.85, 1.41], "O123": [0.23, -0.03, -3.19], "O216": [-1.77, -1.27, 2.9], "O269": [-4.11, 0.66, -0.43], "O78": [-3.01, -0.4, -2.96], "O273": [-3.12, -2.87, 1.37], "Zn24": [-3.23, -3.38, -0.75], "Al192": [-5.03, 0.83, 1.01], "O104": [-4.94, -2.16, -0.46], "Al186": [-4.83, -2.25, 1.25], "O247": [-4.57, -4.85, -0.48]}, "end, those over 0.1 Å from the start": {"H275": [0.14, 0.12, -0.3], "H274": [0.6, 0.17, -0.91], "O228": [-0.39, -0.47, 1.19], "O70": [2.03, 0.27, 1.25], "O245": [-1.61, 1.44, -1.13], "O101": [-2.0, -1.52, -0.52], "Al144": [-1.53, -1.9, 1.29], "Al149": [-1.1, 0.35, 2.62], "Al146": [-2.63, 0.0, -1.19], "O257": [-1.63, 2.08, 1.62], "O222": [-0.02, -2.91, 1.34], "O123": [0.27, 0.01, -3.13], "O216": [-1.77, -1.34, 2.98], "O269": [-4.09, 0.67, -0.42], "O78": [-2.99, -0.39, -2.95], "O273": [-3.13, -2.86, 1.38], "Zn24": [-3.23, -3.36, -0.74], "Al192": [-5.03, 0.83, 1.02], "O104": [-4.94, -2.15, -0.45], "Al186": [-4.84, -2.24, 1.26], "O247": [-4.58, -4.84, -0.47]}}, "other_routes_in_r²SCAN": ["Its top lies 0.41 eV over the given one's."], "run_times": ["r²SCAN relaxation in our DFT code (273 atoms): 41 s on 16 vCPUs (AMD EPYC).", "r²SCAN single point with a search for lower states in our DFT code, 4 runs (273 to 274 atoms): 143 to 301 s each on 16 vCPUs (AMD EPYC).", "sketches of the reaction's routes from a model of springs: 5 s on 2 vCPUs (AMD EPYC).", "searches for saddles and their ends with a learned potential, and not DFT (274 atoms): 79 s on one shared H100.", "r²SCAN single point in our DFT code, 4 runs (274 atoms): 57 to 79 s each on 16 vCPUs (AMD EPYC).", "r²SCAN relaxation of a reaction's end in our DFT code, 6 runs (274 atoms): 153 to 400 s each on 16 vCPUs (AMD EPYC).", "r²SCAN elastic band in our DFT code, 2 runs (274 atoms): 1,985 to 3,860 s each on 16 vCPUs (AMD EPYC).", "HSE06 relaxation in our DFT code (273 atoms): 400 s on 16 vCPUs (AMD EPYC).", "HSE06 single point with a search for lower states in our DFT code (273 atoms): 607 s on 32 vCPUs (AMD EPYC).", "HSE06 relaxation of a reaction's end in our DFT code (274 atoms): 16 s on one H200.", "HSE06 relaxation of a reaction's end in our DFT code (274 atoms): 18 s on one H100.", "HSE06 elastic band in our DFT code (274 atoms): 112 s on one H200.", "HSE06 single point with a search for lower states in our DFT code, 2 runs (274 atoms): 37 s each on one H200.", "HSE06 single point with a search for lower states in our DFT code (274 atoms): 42 s on one H100.", "HISS single point with a search for lower states in our DFT code, 3 runs (274 atoms): 52 to 61 s each on one H200.", "HISS single point with a search for lower states in our DFT code (273 atoms): 625 s on 32 vCPUs (AMD EPYC).", "r²SCAN displacements of hydrogen in our DFT code, 3 runs (274 atoms): 422 to 443 s each on 16 vCPUs (Intel Xeon)."]}